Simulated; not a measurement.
{"material": "amorphous Zn₅₂Sn₃₇W₁₁ oxide", "family": "amorphous oxide semiconductors", "design": {"base": "Zn", "second": "W", "second_percent": 11, "third": "Sn", "third_percent": 37, "fourth": null, "fourth_percent": 0}, "nominal_atomic_percent": {"O": 61.39, "Sn": 14.29, "W": 4.25, "Zn": 20.08}, "method": "The learned potential PET-MAD-S 1.6 cooled 6 melts of about 99 atoms (starting temperature 3200 to 3600 K) at 70 to 80 K/ps, with its pressure corrected to DFT's, to 45% of their starting temperature, and then to 300 K in a few ps. r²SCAN+rVV10 then relaxed each glass's atoms and volume at 0 K. Springs kept the hot anions from pairing. So fast a quench leaves more disorder than a real glass has, and the composition may really crystallise or unmix. VASP then calculated the cells in r²SCAN+rVV10 at one k-point, without spin. A cell counts as relaxed if no force is over 0.15 eV/Å. A learned potential proposes how the ions follow a strain or a field, and directions in which it slides are pinned. That can leave one cell's modulus a fifth too high. The moduli are Voigt's averages, an upper bound. Neighbours are counted within 1.32 times the cation's usual distance to its three nearest anions, and their means are over the cations. The mean bond length averages each kind of bond's median. The formation energy is from the elements' crystals and molecules, whose runs had their own cutoff and k-meshes, with no correction. The electrons' responses are plain r²SCAN's. ε∞ is from our DFT code, by perturbation theory on a 3×3×3 mesh, with the cells as VASP had relaxed them. The ions' part of κ is VASP's, with Born charges from a finite field at one k-point. The spectrum is VASP's, of independent electrons on a 3×3×3 mesh, with the empty bands raised by HSE06's shift. Tauc's line is fitted where α is 30,000 to 200,000 per cm, and no gap is given where it ends well below the cells' lowest transitions. The index is at 633 nm, from our DFT code's ε∞, with that spectrum's dispersion.", "check_against_measurements": {"summary": "Against measurements on dense films and bulk glasses of oxides and oxynitrides, this method's mean error, and its root-mean-square error in a change, were: density 1% low and 5% (45 cases); Young's modulus 18% low and 21% (29 cases); index 1% high and 3% (34 cases); dielectric constant κ 3% low and 37% (76 cases); Tauc gap 13% low and 23% (31 cases, and 1 with no value). Over amorphous materials of all sorts, they were 1% high and 2% for 50 bond lengths, and 1% high and 13% for 53 coordination numbers. No formation energy or thermal conductivity was compared. Those cases had ε∞ from VASP's finite field at one k-point, so the index and κ with our DFT code's ε∞ haven't been compared with measurements.", "properties": {"density": {"bar": "met", "least_change_taken_as_resolved": "12%"}, "Young's modulus": {"bar": "missed, with an error in a change of 21% (23% among films), against a bar of 11% and 64% for predicting no change", "least_change_taken_as_resolved": "26%"}, "refractive index": {"bar": "missed, with an error in a change of 4.1% among films, against a bar of 3.5% and 19% for predicting no change", "least_change_taken_as_resolved": "7%"}, "dielectric constant κ": {"bar": "missed, with an error in a change of 37% (45% among films), against a bar of 15% and 90% for predicting no change", "least_change_taken_as_resolved": "57%"}, "mean bond length": {"bar": "missed, with an error in a change of 2.7% among films, against a bar of 2% and 22% for predicting no change", "least_change_taken_as_resolved": "4%"}, "mean coordination number": {"bar": "missed, with an error in a change of 13% (15% among films), against a bar of 10% and 69% for predicting no change", "least_change_taken_as_resolved": "17%"}}}, "density_g_per_cm3": {"mean": 6.354, "standard_error": 0.062, "cells": 6}, "youngs_modulus_gpa": {"mean": 100.856, "standard_error": 4.001, "cells": 6}, "refractive_index": {"mean": 2.108, "standard_error": 0.017, "cells": 4}, "static_dielectric_constant": {"mean": 16.229, "standard_error": 0.474, "cells": 4}, "tauc_gap_ev": {"mean": 3.128, "standard_error": 0.059, "cells": 4}, "mean_coordination": {"mean": 5.091, "standard_error": 0.065, "cells": 6}, "mean_bond_length_angstrom": {"mean": 2.011, "standard_error": 0.006, "cells": 6}, "formation_energy_ev_per_atom": {"mean": -1.77, "standard_error": 0.006, "cells": 6}, "reuss_lower_bound_on_youngs_modulus_gpa": 87.884, "neighbours": {"O": {"Sn": {"number": 1.332, "median_distance_angstrom": 2.057}, "W": {"number": 0.367, "median_distance_angstrom": 1.869}, "Zn": {"number": 1.51, "median_distance_angstrom": 2.005}}, "Sn": {"O": {"number": 5.718, "median_distance_angstrom": 2.057}}, "W": {"O": {"number": 5.36, "median_distance_angstrom": 1.869}}, "Zn": {"O": {"number": 4.592, "median_distance_angstrom": 2.005}}}, "spectrum": {"note": "Near and below the gap it includes the defect states that so fast a quench leaves.", "photon_energy_ev": [2.1, 2.6, 3.1, 3.6, 4.1, 4.6, 5.1, 5.6, 6.1], "epsilon_2": [0.0, 0.009, 0.067, 0.272, 0.706, 1.33, 2.051, 2.624, 2.902]}, "notes_on_the_results": {"remarks": ["HSE06's highest filled and lowest empty levels at Γ, which may be a defect's, lie 2.69, 2.96, 3.17, 2.63 eV apart in the cells. It puts the six levels on each side of the gap 1.18 eV further apart, on average, than r²SCAN does.", "Tauc's line is fitted to the cells' mean r²SCAN spectrum of independent electrons, raised by that much, where α is 30,000 to 200,000 cm⁻¹. α first reaches 10,000 cm⁻¹ at 3.35 eV and 100,000 cm⁻¹ at 4.45 eV.", "The cells' own indices are 2.123, 2.059, 2.116, 2.134, and those cells' mean density is 6.378 g/cm³."]}, "run_times": ["r²SCAN response to a field in our DFT code, 4 runs (98 to 102 atoms): 31 to 40 s each on one H100."]}